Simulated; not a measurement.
{"material": "anatase TiO₂ with 2 Ta for Ti and 2 N for O in 8 formula units, in the lowest arrangement found, stress-free", "wanted": "its permittivity, soft modes and gap, as a capacitor's dielectric", "series": ["anatase TiO₂ with 2 M for Ti and 2 N for O in 8 formula units, in the lowest arrangement found, stress-free: M changes", "anatase TiO₂ with n times 1 Ta for Ti and 1 N for O, in the lowest arrangement found, stress-free: the share changes"], "method": "Plane-wave PAW DFT in VASP 6.6.1 (a patched build, r10), at 0 K and without spin, in a neutral periodic cell, Ti₆Ta₂O₁₄N₂. It has a cutoff of 600 eV, mostly the GW potentials, a correction for Pulay stress, and 8 k-points, moved a quarter of a step off Γ. The learned potential PET-MAD relaxed all 90 distinct arrangements of the added and missing atoms. It then searched for distortions from 222 shaken starts, and PBEsol relaxed its lowest 6 minima and went on from the lowest. The arrangements had two searches, of which the second and longer favoured symmetric ones, and replaced the first only if PBEsol put it 3 meV per formula unit lower. As the cell repeats, its added Ta atoms form endless sheets of sites under 4 Å apart. Each functional relaxed the atoms and the lattice itself, and went on downhill wherever a vibration at Γ was unstable, alone or with a strain, whose stiffness was taken from the learned potential. So only distortions with this cell's period were tried. Force constants are by central differences: along all 69 directions in PBEsol, and along the soft and polar ones (15 in r²SCAN+rVV10 and 18 in the LDA) in the others, with PBEsol's between the rest. Optical permittivities and Born charges are by perturbation theory, which VASP doesn't have for meta-GGAs. So each permittivity that is labelled r²SCAN+rVV10 has that functional's structure and forces, but PBEsol's optical part and Born charges on that structure. For fields of 1 MV/cm, the atoms are relaxed at fixed strain under the field's forces on their zero-field Born charges, with the symmetry that the field leaves. Gaps are on a finer mesh through Γ. A hybrid's is for the r²SCAN+rVV10 structure, as PBEsol's gap there plus the hybrid's change from it on a coarse mesh. The dielectric-dependent hybrid is PBE0 with its share of exact exchange set to 1 over PBEsol's mean optical permittivity there.", "definitions": "Permittivities are relative and at fixed strain, for one domain with classical ions at 0 K, and have no part from moving walls, hopping defects or carriers. a, b and c are the conventional axes of the ideal anatase structure, as this cell deforms them. Where it shears them, values along a, b and c are along the three perpendicular directions that lie nearest to them. A mean is a third of the trace. A numerical range is for every force constant being 0.1 eV/Å² stiffer or softer, and a permittivity is given as over a value where a direction that carries a dipole is too flat to resolve. The permittivity between two fields is the change in electric displacement over the change in field, each applied to the relaxed cell. An axis's soft mode is the lowest transverse vibration that gives at least a tenth of the ions' permittivity along it, or else the one that gives most. Where several give about a tenth, a slight change in the forces can change which that is. A negative frequency is an imaginary one. A polar distortion is one that allows a polarisation which the ions on their ideal sites wouldn't, and may be only a dopant's off-centring. Shifts are from the nearest ideal sites, less the anions' mean shift. Their polarisation has no part from the electrons, and includes that of the atoms that move around a dopant or vacancy, which isn't ferroelectricity. Space groups hold within 0.012 Å, and coordinations are Hoppe's effective ones. A cell's framework is the bonds of the cations on Ti's sites, up to 1.3 times each one's mean length. The cell counts as its phase while it keeps most of the ideal framework's bonds, gains few others, and keeps roughly its shape, so it may be tilted, distorted, or rebuilt around a dopant.", "known_errors": ["Against measurements, where the first method is judged by marks that were set beforehand. In these checks alone, a cell with any polar distortion counts as having a 1/ε of 0, since none of the measured crystals is ferroelectric.", "1/ε of rutile, anatase, SnO₂ and GeO₂ at room temperature, in r²SCAN+rVV10, PBEsol and the LDA: 7 values are off by a mean 27%, 31% and 21%, or with signs −23%, −31% and −19% (mark 20%). That misses.", "1/ε of rutile, titanates and BaZrO₃ under 50 K, in r²SCAN+rVV10, PBEsol and the LDA: 6 values are off by a mean 32%, 49% and 31%, or with signs −27%, −49% and −2.7% (mark 20%). That misses.", "1/ε between undoped oxides or their axes, in r²SCAN+rVV10, PBEsol and the LDA: 20 changes are off by 23%, 24% and 26% of their mean size (mark 50%); the sign is right in 20, 20 and 20 of 20 (mark 80%). That passes. Scored again afterwards, with each polar cell's own permittivity: 20 changes are off by 24%, 26% and 26% of their mean size; the sign is right in 20, 19 and 20 of 20.", "1/ε with doping or alloying, in rutile, perovskites and MgO, where Al in rutile has only a sign, in r²SCAN+rVV10, PBEsol and the LDA: 7 changes are off by 132%, 122% and 136% of their mean size (mark 50%); the sign is right in 8, 5 and 7 of 10 (mark 80%). That misses. Scored again afterwards, with each polar cell's own permittivity: 7 changes are off by 62%, 72% and 63% of their mean size; the sign is right in 8, 6 and 7 of 10.", "SrTiO₃'s permittivity between ±1 MV/cm at room temperature, from a fit that is probably extrapolated, and which of two directions in rutile a field lowers more, in r²SCAN+rVV10, PBEsol and the LDA: 1 value is off by 39%, 54% and 17%, or with signs 39%, 54% and 17% (mark 30%); the sign is right in 1, 1 and 1 of 1 (mark 100%). That misses.", "Undoped oxides' soft modes at room temperature, in r²SCAN+rVV10, PBEsol and the LDA: 11 values are off by a mean 17%, 27% and 15%, or with signs −14%, −27% and −9% (mark 15%). That misses.", "Undoped oxides' lattice constants at room temperature, in r²SCAN+rVV10, PBEsol and the LDA: 12 values are off by a mean 0.2%, 0.3% and 1.2%, or with signs −0.2%, −0.3% and −1.2% (mark 0.5%). That passes.", "Undoped oxides' optical permittivity, which for the first method is PBEsol's on its structure, in r²SCAN+rVV10, PBEsol and the LDA: 7 values are off by a mean 15%, 16% and 15%, or with signs 15%, 16% and 15% (mark 10%). That misses.", "Undoped oxides' gaps, mostly optical ones, in HSE06, the dielectric-dependent hybrid, r²SCAN+rVV10, PBEsol and the LDA: 18 values are off by a mean 8%, 6%, 29%, 42% and 40%, or with signs −2.6%, 3.0%, −29%, −42% and −40% (mark 10%); 11 changes are off by 38%, 20%, 38%, 48% and 43% of their mean size (mark 50%); the sign is right in 10, 11, 10, 9 and 10 of 11 (mark 80%). That passes.", "A ferroelectric cell's permittivity is that of one frozen domain. So a dopant or strain that makes it more polar can lower it here, and yet raise it at room temperature, by bringing the Curie point nearer. No such permittivity has a check against measurements.", "A finer k-mesh moved a soft mode's force constant by up to 0.1 eV/Å² in rutile, anatase and SrTiO₃, which is about 3% of a permittivity of 100, and 30% of one of 1,000. Equivalent axes can differ by as much. Four cases were repeated whole on finer meshes, which moved their gaps by under 1%.", "In the first 63 repeats in Quantum ESPRESSO, with other potentials, PBEsol's 1/ε differed by a median 3%. Soft crystals differed more: KTaO₃'s permittivity was about 330 here and 2,500 there, and BaO's 109 and 75.", "A doped cell is one arrangement, and not an average over them. So the arrangement, and the cell's shape, can decide the sign of a change, and of a trend with the share.", "The learned potential slightly favours polar forms. Of the first 135 cells that were searched again from another seed, two ended lower, by 1 and 4 meV per formula unit. "], "static_permittivity_along_a_b_c": {"r²SCAN+rVV10": [59.4, 59.4, 26.8], "PBEsol": [67.5, 67.5, 28.3], "LDA": [56.5, 56.5, 26.6]}, "mean_static_permittivity": {"r²SCAN+rVV10": 48.5, "PBEsol": 54.5, "LDA": 46.5}, "principal_static_permittivities": {"r²SCAN+rVV10": [26.8, 57.1, 61.7], "PBEsol": [28.3, 64.9, 70.1], "LDA": [26.6, 54.6, 58.4]}, "optical_permittivity_along_a_b_c": {"PBEsol on the r²SCAN+rVV10 structure": [7.14, 7.14, 6.66], "PBEsol": [7.13, 7.13, 6.66], "LDA": [7.18, 7.18, 6.69]}, "along b (the most polarisable axis in PBEsol)": {"static_permittivity's_numerical_range": {"r²SCAN+rVV10": [58.1, 61.1], "PBEsol": [65.8, 69.8], "LDA": [55.1, 58.8]}, "permittivity_between_fields_of_±1_MV_per_cm": {"r²SCAN+rVV10": 58.9, "PBEsol": 66.2, "LDA": 56.0}, "polarisation_gained_in_each_field_uC_per_cm2": {"r²SCAN+rVV10": [5.13, 5.13], "PBEsol": [5.77, 5.77], "LDA": [4.87, 4.87]}, "energy_stored_in_each_field_J_per_cm3": {"r²SCAN+rVV10": [2.56, 2.56], "PBEsol": [2.85, 2.85], "LDA": [2.43, 2.43]}}, "soft_mode_along_a_b_c_per_cm": {"r²SCAN+rVV10": [236, 236, 340], "PBEsol": [221, 221, 328], "LDA": [234, 234, 344]}, "its_share_of_the_ions'_permittivity": {"r²SCAN+rVV10": [0.34, 0.34, 0.69], "PBEsol": [0.33, 0.33, 0.67], "LDA": [0.32, 0.32, 0.59]}, "the_cell's_lowest_and_highest_optical_vibration_per_cm": {"PBEsol": [56, 1002]}, "gap_eV": {"r²SCAN+rVV10": 1.5, "PBEsol": 1.19, "LDA": 1.15, "HSE06": 2.37, "dielectric-dependent hybrid": 2.28}, "dielectric-dependent_hybrid's_share_of_exact_exchange": 0.143, "space_group": {"r²SCAN+rVV10": "P222_1", "PBEsol": "P222_1", "LDA": "P222_1"}, "a_b_c_A": {"r²SCAN+rVV10": [3.816, 3.816, 9.688], "PBEsol": [3.813, 3.813, 9.706], "LDA": [3.785, 3.785, 9.632]}, "angles_deg": {"r²SCAN+rVV10": [90.0, 90.0, 90.1], "PBEsol": [90.0, 90.0, 90.1], "LDA": [90.0, 90.0, 90.1]}, "volume_per_formula_unit_A3": {"r²SCAN+rVV10": 35.28, "PBEsol": 35.28, "LDA": 34.5}, "mean_polar_shift_of_Ti_along_a_b_c_A": {"r²SCAN+rVV10": [0.0, 0.0, 0.0], "PBEsol": [0.0, 0.0, 0.0], "LDA": [0.0, 0.0, 0.0]}, "what_explains_them_in_r²SCAN+rVV10": {"by_element": {"Ti": {"mean_bond_A": 1.956, "shortest_bond_A": 1.912, "coordination": 5.9, "largest_shift_A": 0.12, "mean_PBEsol_born_charge_along_a_b_c_e": [6.38, 6.38, 6.05]}, "Ta": {"mean_bond_A": 1.996, "shortest_bond_A": 1.943, "coordination": 5.9, "largest_shift_A": 0.04, "mean_PBEsol_born_charge_along_a_b_c_e": [7.76, 7.76, 5.94]}, "O": {"largest_shift_A": 0.09, "mean_PBEsol_born_charge_along_a_b_c_e": [-3.26, -3.26, -2.91]}, "N": {"largest_shift_A": 0.08, "mean_PBEsol_born_charge_along_a_b_c_e": [-4.05, -4.05, -3.75]}}, "framework's_bonds": {"ideal": 48, "lost": 0, "new": 0}, "valence_edge": {"over_the_mean_potential_at_the_oxygen_cores_eV": 123.38, "elements'_shares": {"N": 0.62, "O": 0.26, "Ti": 0.09}}, "conduction_edge": {"over_the_mean_potential_at_the_oxygen_cores_eV": 124.87, "elements'_shares": {"Ti": 0.92, "Ta": 0.05}}}, "changes": {"from": "anatase TiO₂, stress-free", "1000 over the mean static permittivity": {"r²SCAN+rVV10": -0.4, "PBEsol": -0.9, "LDA": -0.9, "methods_agree_on_the_sign": "too close to tell"}, "the permittivity between fields of ±1 MV/cm along the most polarisable axis": {"r²SCAN+rVV10": 1.6, "PBEsol": 3.6, "LDA": 2.9, "methods_agree_on_the_sign": "too close to tell"}, "the gap, in eV": {"r²SCAN+rVV10": -1.05, "PBEsol": -0.95, "LDA": -0.96, "HSE06": -1.32, "dielectric-dependent hybrid": -1.22, "methods_agree_on_the_sign": "yes"}}, "r²SCAN+rVV10_structure": {"cell_A": [[3.815, 3.815, 0.0], [3.818, -3.818, 0.0], [0.0, 0.0, -9.688]], "fractional_positions": {"Ti": "0.0000 0.4919 0.5000; 0.5000 0.0081 0.5000; 0.2500 0.2500 0.2513; 0.2500 0.7500 0.7371; 0.7500 0.2500 0.7487; 0.7500 0.7500 0.2629", "Ta": "0.0000 0.0071 0.0000; 0.5000 0.4929 0.0000", "O": "0.9991 0.4973 0.2966; 0.0009 0.4973 0.7034; 0.0013 0.9939 0.7865; 0.5009 0.0027 0.2966; 0.2500 0.2500 0.4628; 0.4991 0.0027 0.7034; 0.9987 0.9939 0.2135; 0.2500 0.7500 0.5396; 0.2500 0.7500 0.9484; 0.4987 0.5061 0.7865; 0.7500 0.2500 0.5372; 0.7500 0.7500 0.0516; 0.7500 0.7500 0.4604; 0.5013 0.5061 0.2135", "N": "0.2500 0.2500 0.0500; 0.7500 0.2500 0.9500"}}, "run_times": ["a search with the learned potential PET-MAD (24 atoms): 162 s on 16 vCPUs (AMD EPYC).", "a search with the learned potential PET-MAD (24 atoms): 148 s on 32 vCPUs (AMD EPYC).", "PBEsol relaxation in VASP, 7 runs (24 atoms): 120 to 314 s each on 16 vCPUs (AMD EPYC).", "PBEsol forces on displaced atoms in VASP, 2 runs (24 atoms): 771 to 2,016 s each on 16 vCPUs (Intel Xeon).", "r²SCAN+rVV10 relaxation in VASP (24 atoms): 681 s on 16 vCPUs (Intel Xeon).", "PBEsol permittivity and Born charges by perturbation theory in VASP, 2 runs (24 atoms): 701 to 808 s each on 16 vCPUs (AMD EPYC).", "r²SCAN+rVV10 forces on displaced atoms in VASP, 3 runs (24 atoms): 618 to 1,229 s each on 16 vCPUs (AMD EPYC).", "r²SCAN+rVV10 relaxation under constant forces in VASP (24 atoms): 719 s on 16 vCPUs (Intel Xeon).", "r²SCAN+rVV10 levels on a fine mesh in VASP (24 atoms): 564 s on 16 vCPUs (AMD EPYC).", "PBEsol relaxation under constant forces in VASP (24 atoms): 242 s on 16 vCPUs (AMD EPYC).", "PBEsol levels on a fine mesh in VASP, 2 runs (24 atoms): 347 to 489 s each on 16 vCPUs (AMD EPYC).", "LDA relaxation in VASP (24 atoms): 1,092 s on 16 vCPUs (AMD EPYC).", "LDA forces on displaced atoms in VASP, 2 runs (24 atoms): 287 to 937 s each on 16 vCPUs (AMD EPYC).", "LDA permittivity and Born charges by perturbation theory in VASP (24 atoms): 1,331 s on 16 vCPUs (AMD EPYC).", "LDA relaxation under constant forces in VASP (24 atoms): 128 s on 16 vCPUs (AMD EPYC).", "LDA levels on a fine mesh in VASP (24 atoms): 228 s on 16 vCPUs (Intel Xeon).", "HSE06 single point in VASP (24 atoms): 1,203 s on 32 vCPUs (AMD EPYC).", "dielectric-dependent hybrid single point in VASP (24 atoms): 999 s on 32 vCPUs (AMD EPYC)."]}